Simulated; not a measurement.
{"formula": "Sr2ScPuO6", "space_group": "P2_1/c", "property": "effective masses", "method": {"name": "r²SCAN without spin–orbit coupling or phonons, as the bare bands' conductivity masses, averaged over each edge's carriers at 300 K", "program": "The DFT code and BoltzTraP2 26.3.1"}, "notes": ["A carrier's mass is the harmonic mean over directions.", "The distance to the next band is the least at one k-point, among the states within 0.1 eV of the edge.", "A density-of-states mass is that of one band with both spins which would hold as many carriers.", "The moments are held in their order, which a real crystal may have lost at 300 K. Another order, even of nearly the same energy, can halve or double a heavy mass.", "Values are capped at 50 mₑ. A heavier mass is only rough, and the interpolation's noise can make it far too light.", "In reality an actinide's 5f bands are much changed by spin–orbit coupling and by correlation, which are left out, so the figures for any edge that is made of them are only a rough guide.", "Coordinates of k are in the reciprocal axes of the conventional cell.", "The remaining notes are on the crystal's structure and ground state.", "A partly filled 5f shell has several states in r²SCAN, and a calculation can end in one that is up to 0.1 eV per atom above the lowest, with another gap and another ranking of the magnetic orders.", "r²SCAN puts the filled 5f levels of plutonium too high and the empty ones too low, so the real gap may be much wider than r²SCAN's, as it was by 1.5 to 2 eV in our tests of three dioxides.", "r²SCAN can choose the wrong magnetic order, or give one to a crystal that really has none."], "caution": "Some of these results are doubtful; see the notes after them.", "structure": {"cell": {"a": 5.83, "b": 5.885, "c": 10.096, "beta": 125.08}, "sites": [["Sr", "4e", 0.2406, 0.0363, 0.7493], ["Sc", "2a", 0, 0, 0], ["Pu", "2d", 0.5, 0, 0.5], ["O", "4e", 0.1683, 0.2131, 0.457], ["O", "4e", 0.2424, 0.7115, 0.456], ["O", "4e", 0.3302, 0.0227, 0.2485]], "relaxed_in": "r²SCAN", "starting_structure": "a calculated one from the Alexandria database"}, "values": {"electron_mass_mₑ": "over 50", "electron_masses_by_direction_mₑ": {"at 18° from a": "over 50", "along b": "over 50", "at 18° from the normal to the ab plane": "over 50"}, "electron_density_of_states_mass_mₑ": 27, "effective_density_of_conduction_states_at_300_K_per_cm3": 3.4e+21, "conduction_bottom_at": "zone-boundary point k = (0.5, 0, 0)", "distance_to_the_next_conduction_band_of_its_spin_eV": 0.0, "distance_to_the_conduction_bottom_of_the_other_spin_eV": 0.4, "hole_mass_mₑ": 8.7, "hole_masses_by_direction_mₑ": {"at 3° from c": 5.1, "at 3° from the normal to the bc plane": 12, "along b": 14}, "hole_density_of_states_mass_mₑ": 8.3, "effective_density_of_valence_states_at_300_K_per_cm3": 6e+20, "valence_top_at": "zone-boundary point k = (0.5, 0, 0)", "distance_to_the_next_valence_band_of_its_spin_eV": 0.0, "distance_to_the_valence_top_of_the_other_spin_eV": 1.06}, "ground_state": {"method": "r²SCAN", "program": "dft", "energy_above_hull_meV_per_atom": 0, "magnetic_order": "ferromagnetic", "kind_of_order_is_decided_in_this_method": false}, "notes_on_the_results": {"notes": ["Electrons, whose edge lies at the zone-boundary point k = (0.5, 0, 0): 210 mₑ at 18° from a, 280 along b and 730 at 18° from the normal to the ab plane, with a harmonic mean of 310. Their density-of-states mass, that of one band with both spins which would hold as many carriers as all their valleys do, is 26.5 mₑ. At the edge's own wavevector, the next band of its spin lies 0.02 eV higher. Among the states within 0.1 eV of the edge, that vertical distance falls to zero. The other spin's edge lies about 0.40 eV higher.", "The gap of these bands, 1.26 eV, is well under HSE06's, 2.84, so their edges may be other states than the real ones, or have other shapes.", "The remaining notes are on the crystal's structure and ground state.", "The ground state's moments on plutonium are the spins alone, without the orbital moments that spin–orbit coupling brings. The real moments on plutonium, and their order, may be quite different, or they may vanish.", "The magnetic order is undecided, since the lowest states are too close to rank with confidence.", "The gap depends on the order: in r²SCAN and on the same k-points, another state, with opposed spins and no net moment, has a gap that is 0.07 eV wider."], "on_the_method": {"known_error": "We have no test on magnets or on bands as narrow as its electrons' and holes', whose masses depend strongly on the functional, and whose real carriers often hop as small polarons."}}, "run_times": {"this_property": ["r²SCAN single point with band energies, 5 runs (20 atoms, 160 k-points, spin-polarised): from 5.6 min (bands at 108 k-points) to 13 min (bands at 320 k-points) on 16 vCPUs (Intel Xeon), summing to 44 min.", "BoltzTraP2, band interpolation and Boltzmann transport (20 atoms, 10 bands, 421 irreducible k-points): 9 s on 4 vCPUs (AMD EPYC).", "Together these used 12 vCPU-hours."]}}